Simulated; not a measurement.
{"material": "amorphous SiO₂/largely crystalline HfO₂ with an oxide layer of 75% Ta and 25% Ce", "family": "dipole layers between amorphous silica and largely crystalline hafnia", "design": {"dopant": "Ce", "codopant": "Ta", "share": 75}, "added_cations_1e14_per_cm2": {"Ce": 1.81, "Ta": 5.44}, "method": "Learned potentials made this structure. NEP89 quenched the two films, and PET-MAD relaxed them, and then, with every mass set to 25 u, melted the middle of the stack at 5000 K, held it at 3200 K for 4.5 ps, cooled it to 1400 K in 9 ps and then to 100 K, and relaxed it. r²SCAN at 500 eV (PAW, Γ point, dipole correction) then relaxed it for up to 12 steps, towards 0.12 eV/Å. Atoms tagged 0 stayed where the potentials put them, and those tagged 2 moved as one body. The undoped stacks' and crystalline oxides' values were calculated beforehand in the DFT code, with the same PAW files. A threshold shift is the vacuum step of a blank, which is the same stack with a layer of HfO₂, less this stack's.", "check_against_measurements": "This method missed its check: for six elements, differences between mean shifts were 0.32 V off, where 0.25 was allowed and predicting no change gives 0.44. That supports a large change's direction, and not its size. The other quantities are unchecked. No measured shift was compared for Ce.", "limits": "There is no silicon channel, gate metal or fixed charge, and the layer was put at the interface by hand. The potentials have no explicit long-range electrostatics. PET-MAD's energies favour large dipoles more than r²SCAN's do, so it probably exaggerates differences between layers. The slab's free faces can set its gap. The melt's height is fixed by an assumed volume for each oxide, which the added thickness mostly repeats.", "note": "This is one small glass. Its step scatters from glass to glass by 0.6 to 1.2 V, depending on the layer, so only the mean of many is a prediction. A state's shares are as the DFT code divides it among the atoms, and another division would give other shares.", "zero_of_the_shifts": "The blank only adds HfO₂ to HfO₂, which should shift nothing, yet its vacuum step lies 0.26 ± 0.05 V from that of the stack with no layer, for an unknown cause. So the zero of these shifts is unsure by about that much, and those from the blank were mostly more negative than the measured ones.", "threshold_shift_of_all_cells_V": {"mean": -0.377, "standard_error": 0.063, "cells": 125, "mean_from_the_stack_with_no_layer": -0.113}, "r2SCAN": {"vacuum_step_hafnia_less_silica_eV": -0.825, "slab_gap_eV": 0.939, "highest_filled_state_shares": {"Si": 0.0, "O": 0.94, "Hf": 0.06, "Ta": 0.0, "Ce": 0.0}, "lowest_empty_state_shares": {"Si": 0.0, "O": 0.04, "Hf": 0.0, "Ta": 0.0, "Ce": 0.96}, "threshold_shift_V": -0.335, "largest_force_left_eV_per_angstrom": 0.061, "dopants": {"Ce": {"effective_coordination_number": 4.63, "oxygen_bond_angstrom": 2.213, "share_of_its_oxygens_on_Si": 0.09, "share_of_its_oxygens_on_Hf": 0.55}, "Ta": {"effective_coordination_number": 5.01, "oxygen_bond_angstrom": 1.932, "share_of_its_oxygens_on_Si": 0.19, "share_of_its_oxygens_on_Hf": 0.54}}, "Si_O_Si_bridges": 46, "oxygens_on_one_Si": 5, "O_O_bonds": 0}, "structure_from_the_learned_potentials": {"cell_angstrom": [10.5, 10.5, 30.0], "elements": "Si Si O O Si O Si O Si Si O O O O O O Si O O Si O O Si O O O O O Si O O O O Si O O Si Si O O Si O Si Si O O Si Si O O O O O O Si O O O O O O O Si O O Si O Si Si O O Si O O O O O O Hf O Hf O O O Hf O O O O O O O Hf O O Hf O O O Hf O Hf Hf Hf Hf O Hf O Hf Hf O Hf O O O O O Hf O O Hf Hf O O Hf Hf O O O O O O O O O Hf Hf O O O Hf O Hf Hf O Ta O O O O Ta O Ce O O O O Ta Ta O Ta O O Ta Ce O O O O O O", "tags": "010100001110000111011110010011111110011000011100010101100011100111101110222111122111211111221222111121221221211221212112212121111211122211211112111111111111111111111111111", "positions_angstrom": [[4.026, 0.804, 6.179], [8.012, 3.599, 11.854], [7.85, 9.579, 5.333], [7.725, 6.399, 10.184], [6.425, 9.243, 6.091], [7.815, 1.216, 8.547], [9.622, 6.257, 6.008], [5.628, 2.714, 8.826], [4.939, 7.757, 11.116], [2.664, 2.6, 10.829], [1.31, 5.502, 11.74], [0.784, 2.546, 5.488], [5.471, 4.987, 5.54], [0.204, 5.222, 5.308], [9.85, 6.064, 7.627], [5.521, 7.706, 9.602], [6.895, 2.05, 9.588], [1.882, 9.886, 9.545], [6.724, 6.075, 7.6], [6.465, 6.391, 9.189], [10.278, 4.542, 9.771], [3.614, 3.802, 10.337], [0.307, 4.295, 11.284], [9.876, 7.841, 5.661], [8.093, 5.905, 5.499], [4.783, 9.202, 11.877], [2.8, 4.302, 5.428], [1.184, 4.244, 7.501], [7.556, 6.48, 11.911], [6.275, 1.132, 10.793], [1.629, 6.231, 9.218], [2.385, 1.865, 9.428], [7.561, 2.34, 12.796], [4.684, 4.004, 9.123], [5.557, 5.175, 9.715], [3.598, 0.368, 7.713], [8.024, 10.09, 8.457], [1.976, 6.637, 10.765], [5.976, 7.014, 12.138], [4.524, 2.376, 6.023], [1.084, 0.961, 5.792], [5.212, 10.276, 5.707], [9.383, 9.387, 5.903], [8.701, 9.278, 11.289], [9.535, 4.046, 12.221], [3.259, 1.862, 12.145], [1.238, 4.073, 5.889], [2.177, 0.593, 8.501], [4.113, 4.438, 7.68], [5.879, 0.587, 13.48], [6.049, 7.687, 5.692], [3.55, 6.843, 11.171], [2.629, 0.649, 5.311], [7.949, 9.376, 9.871], [6.889, 0.937, 12.275], [6.734, 9.429, 7.693], [9.28, 9.691, 7.508], [1.032, 0.646, 7.379], [7.901, 3.086, 10.313], [1.189, 2.972, 11.341], [1.241, 7.987, 11.175], [10.432, 10.447, 5.21], [4.257, 4.004, 6.123], [7.997, 10.287, 12.332], [5.056, 8.308, 17.682], [1.179, 9.566, 10.97], [10.128, 9.944, 10.953], [0.467, 5.274, 8.521], [2.322, 1.0, 13.197], [8.616, 7.817, 11.893], [9.879, 5.091, 16.022], [6.55, 6.152, 6.006], [5.475, 9.831, 23.978], [7.941, 8.412, 22.636], [2.925, 9.954, 24.091], [5.814, 8.144, 14.648], [2.252, 6.077, 15.559], [0.242, 1.32, 22.088], [2.779, 4.558, 19.655], [10.448, 9.982, 24.134], [9.777, 1.408, 23.781], [3.18, 8.214, 19.271], [0.264, 8.234, 22.112], [4.379, 3.386, 20.041], [9.544, 4.745, 23.648], [7.211, 8.644, 18.487], [6.99, 1.276, 18.247], [1.294, 3.225, 16.156], [3.078, 4.764, 17.646], [0.156, 4.898, 21.973], [3.036, 6.612, 24.019], [7.965, 4.56, 22.464], [5.434, 1.5, 19.936], [0.54, 3.071, 23.928], [8.41, 6.437, 24.109], [6.696, 10.016, 22.408], [1.607, 0.645, 16.863], [1.148, 1.769, 13.993], [5.427, 4.992, 21.99], [3.604, 0.421, 16.867], [5.504, 1.356, 22.172], [8.49, 10.18, 18.44], [4.18, 8.294, 23.53], [1.87, 3.067, 22.402], [1.065, 8.159, 19.587], [2.693, 8.321, 22.115], [1.581, 10.018, 22.485], [1.312, 7.171, 17.678], [4.232, 1.108, 23.782], [0.225, 1.345, 19.926], [6.597, 3.629, 15.52], [9.602, 8.087, 23.686], [0.35, 6.497, 23.99], [8.163, 4.889, 19.135], [2.77, 4.859, 22.175], [2.888, 8.909, 16.492], [5.757, 1.798, 24.79], [6.049, 4.819, 19.943], [6.025, 4.039, 18.03], [8.627, 3.017, 24.49], [6.906, 6.386, 22.592], [9.979, 5.23, 20.012], [8.015, 0.927, 23.06], [9.599, 3.039, 20.187], [4.299, 4.995, 23.684], [0.877, 8.994, 16.414], [7.638, 7.067, 16.312], [6.762, 6.696, 20.527], [1.7, 6.232, 20.339], [3.456, 3.072, 23.853], [6.132, 10.103, 20.405], [4.165, 4.246, 14.548], [8.94, 2.126, 15.558], [5.528, 6.824, 23.966], [2.71, 1.203, 22.261], [1.663, 6.522, 22.421], [8.204, 2.899, 18.796], [9.838, 7.148, 19.853], [5.988, 4.35, 24.47], [1.717, 2.943, 20.348], [5.464, 8.124, 19.783], [10.365, 9.29, 18.121], [3.402, 7.103, 17.535], [6.817, 2.865, 23.55], [6.896, 2.875, 20.333], [5.022, 4.094, 16.414], [5.297, 10.188, 15.847], [7.817, 9.983, 16.346], [0.715, 4.644, 18.55], [4.523, 2.215, 16.394], [0.233, 1.567, 15.699], [7.088, 4.855, 12.06], [4.065, 6.158, 14.09], [1.801, 10.305, 12.245], [9.017, 0.298, 20.201], [4.516, 6.088, 19.33], [3.321, 8.146, 13.811], [4.652, 9.453, 13.837], [1.213, 4.964, 16.692], [3.295, 0.324, 14.328], [8.985, 6.504, 15.18], [1.285, 10.094, 20.39], [10.313, 7.737, 15.174], [6.512, 8.616, 16.508], [6.861, 1.516, 15.539], [10.376, 10.296, 15.264], [4.087, 0.69, 18.716], [8.193, 6.271, 13.559], [9.775, 1.556, 18.022], [4.846, 6.082, 16.246], [5.31, 8.3, 21.86]]}, "structure_after_r2SCAN": {"cell_angstrom": [10.5, 10.5, 30.0], "elements": "Si Si O O Si O Si O Si Si O O O O O O Si O O Si O O Si O O O O O Si O O O O Si O O Si Si O O Si O Si Si O O Si Si O O O O O O Si O O O O O O O Si O O Si O Si Si O O Si O O O O O O Hf O Hf O O O Hf O O O O O O O Hf O O Hf O O O Hf O Hf Hf Hf Hf O Hf O Hf Hf O Hf O O O O O Hf O O Hf Hf O O Hf Hf O O O O O O O O O Hf Hf O O O Hf O Hf Hf O Ta O O O O Ta O Ce O O O O Ta Ta O Ta O O Ta Ce O O O O O O", "tags": "010100001110000111011110010011111110011000011100010101100011100111101110222111122111211111221222111121221221211221212112212121111211122211211112111111111111111111111111111", "positions_angstrom": [[4.026, 0.804, 6.179], [7.998, 3.609, 11.841], [7.85, 9.579, 5.333], [7.731, 6.407, 10.158], [6.425, 9.243, 6.091], [7.815, 1.216, 8.547], [9.622, 6.257, 6.008], [5.628, 2.714, 8.826], [4.926, 7.777, 11.06], [2.656, 2.606, 10.81], [1.31, 5.506, 11.722], [0.784, 2.546, 5.488], [5.471, 4.987, 5.54], [0.204, 5.222, 5.308], [9.85, 6.064, 7.627], [5.515, 7.711, 9.552], [6.896, 2.053, 9.578], [1.871, 9.886, 9.539], [6.724, 6.075, 7.6], [6.462, 6.393, 9.176], [10.272, 4.547, 9.767], [3.608, 3.808, 10.325], [0.298, 4.297, 11.276], [9.876, 7.841, 5.661], [8.093, 5.905, 5.499], [4.767, 9.223, 11.808], [2.8, 4.302, 5.428], [1.184, 4.244, 7.501], [7.537, 6.488, 11.871], [6.262, 1.132, 10.768], [1.626, 6.236, 9.199], [2.372, 1.878, 9.41], [7.528, 2.354, 12.783], [4.688, 4.007, 9.12], [5.553, 5.183, 9.714], [3.598, 0.368, 7.713], [8.024, 10.09, 8.457], [1.956, 6.651, 10.742], [5.952, 7.022, 12.08], [4.524, 2.376, 6.023], [1.084, 0.961, 5.792], [5.212, 10.276, 5.707], [9.383, 9.387, 5.903], [8.69, 9.302, 11.292], [9.523, 4.051, 12.211], [3.25, 1.869, 12.122], [1.238, 4.073, 5.889], [2.177, 0.593, 8.501], [4.113, 4.438, 7.68], [5.826, 0.61, 13.428], [6.049, 7.687, 5.692], [3.533, 6.869, 11.116], [2.629, 0.649, 5.311], [7.946, 9.388, 9.872], [6.865, 0.952, 12.249], [6.734, 9.429, 7.693], [9.28, 9.691, 7.508], [1.032, 0.646, 7.379], [7.909, 3.078, 10.305], [1.181, 2.977, 11.321], [1.204, 7.987, 11.156], [10.432, 10.447, 5.21], [4.257, 4.004, 6.123], [7.98, 10.311, 12.333], [5.059, 8.281, 17.557], [1.16, 9.569, 10.959], [10.117, 9.974, 10.968], [0.467, 5.274, 8.521], [2.294, 1.018, 13.163], [8.587, 7.838, 11.878], [9.876, 5.084, 15.921], [6.55, 6.152, 6.006], [5.451, 9.862, 23.827], [7.917, 8.443, 22.484], [2.902, 9.986, 23.94], [5.792, 8.174, 14.536], [2.232, 6.072, 15.406], [0.216, 1.362, 21.929], [2.786, 4.591, 19.514], [10.424, 10.013, 23.983], [9.753, 1.439, 23.63], [3.181, 8.246, 19.137], [0.237, 8.255, 21.952], [4.366, 3.398, 19.91], [9.52, 4.776, 23.497], [7.2, 8.712, 18.35], [6.988, 1.315, 18.05], [1.313, 3.207, 16.036], [3.089, 4.746, 17.489], [0.13, 4.937, 21.818], [3.013, 6.643, 23.868], [7.941, 4.591, 22.313], [5.415, 1.532, 19.793], [0.517, 3.102, 23.776], [8.386, 6.469, 23.958], [6.673, 10.047, 22.257], [1.578, 0.627, 16.793], [1.112, 1.782, 13.93], [5.414, 5.013, 21.835], [3.571, 0.448, 16.731], [5.481, 1.387, 22.021], [8.499, 10.218, 18.275], [4.156, 8.325, 23.378], [1.846, 3.098, 22.251], [1.045, 8.18, 19.457], [2.669, 8.352, 21.964], [1.558, 10.049, 22.334], [1.315, 7.194, 17.547], [4.208, 1.139, 23.631], [0.238, 1.39, 19.77], [6.58, 3.649, 15.419], [9.578, 8.118, 23.535], [0.326, 6.528, 23.839], [8.151, 4.914, 18.971], [2.746, 4.89, 22.023], [2.885, 8.915, 16.353], [5.734, 1.829, 24.638], [6.04, 4.844, 19.795], [6.009, 4.025, 17.888], [8.604, 3.048, 24.339], [6.882, 6.417, 22.44], [9.968, 5.249, 19.857], [7.992, 0.959, 22.909], [9.596, 3.075, 20.008], [4.276, 5.026, 23.532], [0.867, 9.001, 16.282], [7.604, 7.08, 16.217], [6.743, 6.726, 20.362], [1.686, 6.258, 20.19], [3.432, 3.103, 23.701], [6.114, 10.133, 20.256], [4.175, 4.235, 14.411], [8.897, 2.16, 15.474], [5.505, 6.855, 23.814], [2.686, 1.234, 22.109], [1.64, 6.553, 22.269], [8.187, 2.931, 18.643], [9.824, 7.166, 19.695], [5.964, 4.382, 24.318], [1.705, 2.972, 20.195], [5.449, 8.169, 19.652], [10.344, 9.289, 17.981], [3.389, 7.13, 17.41], [6.793, 2.896, 23.399], [6.89, 2.896, 20.173], [4.968, 4.12, 16.296], [5.28, 10.2, 15.77], [7.812, 10.02, 16.196], [0.725, 4.672, 18.405], [4.474, 2.244, 16.268], [0.185, 1.574, 15.658], [7.058, 4.858, 12.01], [4.022, 6.15, 13.952], [1.82, 10.294, 12.222], [8.995, 0.388, 20.017], [4.473, 6.077, 19.195], [3.298, 8.137, 13.69], [4.618, 9.464, 13.764], [1.213, 4.95, 16.55], [3.266, 0.34, 14.3], [8.96, 6.497, 15.105], [1.258, 10.126, 20.24], [10.273, 7.742, 15.079], [6.508, 8.648, 16.4], [6.827, 1.56, 15.456], [10.37, 10.319, 15.144], [4.091, 0.711, 18.568], [8.184, 6.241, 13.486], [9.804, 1.577, 17.827], [4.812, 6.086, 16.095], [5.29, 8.328, 21.716]]}, "run_times": ["melt and quench of 2 cells with the learned potential PET-MAD, 64 runs (171 atoms): 2,213 to 5,624 s each on 4 vCPUs (AMD EPYC, Intel Xeon).", "r²SCAN relaxation, 128 runs (171 atoms): 453 to 12,162 s each on 16 vCPUs (AMD EPYC, Intel Xeon).", "HSE06 single point, 4 runs (171 atoms): 829 to 1,451 s each on 16 vCPUs (Intel Xeon)."]}